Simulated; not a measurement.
{"formula": "PuOTe", "space_group": "P4/nmm", "property": "magnetic ground state among collinear orders", "method": {"name": "r²SCAN", "program": "dft", "known_error": "On compounds of Ce, Yb and the actinides in our tests, it told rightly whether a magnet has a net moment or is an antiferromagnet in 29 of 41, and gave moments to 30 of 43 that have no magnetic order."}, "notes": ["The moments are spins alone, and a site's is that within a sphere whose radius is about 0.4 of its atom's shortest bond.", "The values with spin–orbit coupling rest on a further run, with no atom moved and the spins started along c. All the others leave it out. A small change in an actinide's spin doesn't show that the coupling matters little.", "A partly filled 5f shell has several states in r²SCAN, and a calculation can end in one that is up to 0.1 eV per atom above the lowest, with another gap and another ranking of the magnetic orders. In our tests, r²SCAN's volumes for metals with moments on plutonium ran from 6% too small to 10% too large.", "The moments on plutonium are the spins alone, without the orbital moment, which opposes the spin and is usually as large or larger. The real moments on plutonium, and their order, may be quite different, and in many such metals they vanish.", "DFT can miss strong correlation in the 5f bands of plutonium, so the real states at the Fermi level may be quite different.", "Without a U, r²SCAN can turn an insulating oxide or halide with moments into a metal.", "r²SCAN can give a metal moments that are too large, or that the real one lacks, and can choose the wrong order."], "caution": "Some of these results are doubtful; see the notes after them.", "values": {"magnetic_order": "antiferromagnetic", "kind_of_order_is_decided_in_this_method": true, "net_moment_μB_per_formula_unit": 0.0, "site_moments_μB": {"Pu": [3.97, -3.97], "Te": [0.11, -0.11]}, "with_spin_orbit": {"sizes_of_spin_moments_μB": {"Pu": 3.78}}, "without_it_on_the_same_k_points": {"sizes_of_spin_moments_μB": {"Pu": 3.97}}, "list_of_orders_from_another_structure_or_filling": [{"order": "spins opposed in half of the Pu–Pu pairs at 3.73 Å, half at 4.03 Å, half at 5.81 Å and none at 7.48 Å", "energy_meV_per_magnetic_atom": -166}, {"order": "spins opposed in half of the Pu–Pu pairs at 3.73 Å, half at 4.03 Å, half at 5.81 Å and all at 7.48 Å", "energy_meV_per_magnetic_atom": -166}, {"order": "spins opposed in none of the Pu–Pu pairs at 3.73 Å, none at 4.03 Å, all at 5.81 Å and all at 7.48 Å", "energy_meV_per_magnetic_atom": -40}, {"order": "spins opposed in half of the Pu–Pu pairs at 3.73 Å, all at 4.03 Å, half at 5.81 Å and all at 7.48 Å", "energy_meV_per_magnetic_atom": -6.5}, {"order": "parallel spins", "energy_meV_per_magnetic_atom": 0}, {"order": "the ground state's order (spins opposed in all of the Pu–Pu pairs at 3.73 Å, none at 4.03 Å, all at 5.81 Å and none at 7.48 Å)", "energy_meV_per_magnetic_atom": 10.5}]}, "structure": {"origin_choice": 2, "cell": {"a": 4.007, "c": 7.604}, "sites": [["Pu", "2c", 0.25, 0.25, 0.1603], ["O", "2a", 0.75, 0.25, 0], ["Te", "2c", 0.25, 0.25, 0.6313]], "relaxed_in": "r²SCAN", "starting_structure": "a calculated one from the Alexandria database"}, "ground_state": {"method": "r²SCAN", "program": "dft", "energy_above_hull_meV_per_atom": null}, "notes_on_the_results": {"notes": ["By their coarse meshes of k-points, the list's energies can be several meV off.", "The runs in the list of orders had another structure, spin state or filling of the orbitals than the ground state, so their energies don't measure the coupling of its spins.", "Spins are opposed in all of the Pu–Pu pairs at 3.74 Å and in none at 4.01 Å. The spins form alternating (001) layers, 2.4 to 5.2 Å apart.", "This is the lowest state found from 18 collinear starts. The list's distances and energies, per Pu, are from rougher runs with fewer k-points, on one structure close to the final one. With the two compared states relaxed and with the full k-points, this state lies 13.2 meV per Pu below parallel spins. The order that is lowest in the list ends 20 meV per Pu above this one. Started afresh on this order's own structure, and relaxed, parallel spins lie 13.2 meV per Pu above it. The list leaves out further states, from +59 up.", "Parallel spins gain 159 meV per Pu on leaving the crystal's symmetry, under which the electrons share a degenerate level's orbitals equally. That comes from filling some of those orbitals rather than others, together with the distortion, and mostly from the filling if the atoms hardly move. The comparison of the orders allows for it.", "Spin–orbit coupling, which the search of orders leaves out, splits an f shell's levels by itself, so the real crystal may gain nothing by distorting.", "A distortion to a lower symmetry strains the crystal by up to 0.4% and shifts atoms by up to 0.03 Å, which is averaged out in the structure that is given. Before that averaging, Pu has 4 O (1 at 2.32, 2 at 2.35 and 1 at 2.37 Å)."]}}